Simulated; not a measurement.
{"subject": "a clean grain boundary", "material": "Rh (fcc)", "boundary": "Σ77 (8-23)[11-2] symmetric tilt boundary", "method": "Plane-wave PAW DFT in our DFT code, at 0 K, without vibrations or spin–orbit coupling. The cell is a periodic bicrystal of 112 atoms, with two equivalent boundaries about 12 Å apart. r²SCAN relaxed its atoms (to 0.01 eV/Å, from a shaken start in place of the program's test for saddles) and its third vector, with the other two held at r²SCAN's bulk lattice. The boundary's energy is the bicrystal's excess over the perfect crystal, on the same k-points in the plane. The work of separation is the energy to part one boundary into two faces in the same repeat, so it has no plastic work and no larger reconstruction. The faces are as the cut leaves them, and may keep part of the boundary. r²SCAN relaxed the faces on a coarser mesh, and their energy is on the bicrystal's. The values in PBEsol and RPBE are single points on r²SCAN's structures, scaled evenly to each method's own bulk volume. The bicrystal's mesh has 56 k-points, a Gaussian smearing of 0.15 eV is extrapolated to none, and the smooth cutoff's middle is 450 eV in r²SCAN, 450 eV in PBEsol and 450 eV in RPBE. The search for lower electronic states was on for these energies.", "search": "Potentials only proposed the structures. 5,987 trials, many with annealing, varied the grains' slide and the boundary's number of atoms, in repeats of up to 2 coincidence cells. Most ran on the learned potential NEP89, and the learned potential PET-MAD ranked the best. The first two searches, which were independent, ended on the same energy. r²SCAN relaxed 4 candidates, and this is the lowest that ended soundly, or the simplest within 0.003 J/m² plus 0.7% of it. The cut is the weakest that the potential found among 114 flat and wavy ones, with the two weakest compared in r²SCAN.", "lab_check": "This sort missed its lab check, of clean boundaries in metals. The median of three of our higher-energy boundaries stood for a polycrystal. The energies were measured hot, and ours are at 0 K. Works of separation are unchecked.", "our_tests": "These are of samples from all our crystals. Of 62 boundaries searched again, about three times as long and from other seeds, 4 fell by 3 to 5% in energy and no other by over 1%. In 30, grains 1.7 times as thick changed the energy by 1.3% on average (at most 6.5%), and the excess volume by 0.03 Å (10% of its mean). Relaxing 13 again, with no symmetry and the program's own tolerances and test for saddles, left 12 within 0.5%, while one grain of the other transformed. On six, VASP's r²SCAN was within 3% of our DFT code's in the work of separation, and in the energy within 4%, or 0.003 J/m² for a twin of 0.02.", "doubts": ["Some of these results are doubtful; see the notes after them."], "geometry": {"relation": "The upper grain is the lower one turned by 180° about the boundary's normal.", "disorientation_deg": 48.5, "lower_grain's_directions": {"x": "[11-2]", "y": "[1 19 10]"}, "r²SCAN_lattice_constants_A": [3.801, 3.801, 3.801], "in_series": ["symmetric tilt about [11-2], at 72.6° (the tilt angle, which is 0° on (1-10))"]}, "boundary_energy_J_m2": {"r²SCAN": 1.426, "PBEsol": 1.56, "RPBE": 1.278}, "work_of_separation_J_m2": {"r²SCAN": 4.06, "PBEsol": 4.4, "RPBE": 3.19}, "agreement": "The methods agree on the sign of the boundary's energy, and span 20% of r²SCAN's value. The methods agree on the sign of the work of separation, and span 30% of r²SCAN's value.", "r²SCAN_form": {"about": "A bond joins atoms within 3.24 Å. An atom is disturbed if its nearest shells, of twelve or more atoms, lie, as a root mean square, over a tenth of the shortest bond from their places in either grain. A hole's radius is the distance from its middle to the nearest nucleus. Counts are for one boundary.", "excess_volume_A3_per_A2": 0.3, "repeat_in_coincidence_cells": 1, "repeat's_area_A2": 63.4, "the_boundary's_plane_is": "a mirror", "disturbed_atoms_per_nm2": 30.0, "net_bonds_missing_per_nm2": 14.2, "bonds_cut_in_separation_per_nm2": 47.3, "shortest_distances_A": {"bicrystal": {"Rh–Rh": 2.33}, "bulk": {"Rh–Rh": 2.69}}, "roomiest_hole's_radius_A": {"bicrystal": 2.27, "bulk": 1.9}}, "r²SCAN_sites": {"about": "The 12 most disturbed of the boundary's unlike sites, and then the bulk's.", "columns": ["element", "height_over_the_boundary_A", "in_each_repeat", "bonds", "shortest_bond_A", "mean_bond_A", "voronoi_volume_A3", "bader_charge_e"], "rows": [["Rh", 0.0, 1, 11, 2.76, 2.84, 16.8, 0.01], ["Rh", 0.0, 1, 11, 2.55, 2.65, 13.9, -0.02], ["Rh", 0.0, 1, 12, 2.7, 2.74, 14.8, -0.02], ["Rh", 0.0, 1, 12, 2.74, 2.78, 15.4, 0.0], ["Rh", 0.0, 1, 12, 2.63, 2.71, 14.3, -0.01], ["Rh", 1.17, 2, 10, 2.33, 2.61, 13.7, 0.0], ["Rh", 1.34, 2, 11, 2.61, 2.76, 15.6, 0.01], ["Rh", 1.27, 2, 11, 2.54, 2.68, 14.2, 0.0], ["Rh", 1.3, 2, 11, 2.6, 2.7, 14.6, 0.01], ["Rh", 1.24, 2, 11, 2.49, 2.65, 13.8, 0.01], ["Rh", 1.94, 2, 11, 2.55, 2.68, 14.4, -0.01], ["Rh", 3.03, 2, 11, 2.49, 2.66, 13.8, -0.01], ["Rh", "bulk", null, 12, 2.69, 2.69, 13.7, 0.0]]}, "r²SCAN_other_forms": [{"repeat_in_coincidence_cells": 1, "boundary_energy_J_m2": 1.431, "excess_volume_A3_per_A2": 0.29}, {"repeat_in_coincidence_cells": 1, "boundary_energy_J_m2": 1.452, "excess_volume_A3_per_A2": 0.29}], "r²SCAN_structure": {"about": "The relaxed bicrystal, in Cartesian Å. One boundary lies at z = 12.42, and the other at about 0.", "cell": [[4.655, 0.0, 0.0], [-1.552, 13.615, 0.0], [0.0, 0.0, 24.848]], "atoms": ["Rh 2.35 0.42 0.00", "Rh 1.59 3.01 0.00", "Rh 0.82 5.64 0.00", "Rh 0.14 8.32 0.00", "Rh 1.59 11.52 0.00", "Rh -0.73 10.72 1.17", "Rh -1.51 13.28 1.24", "Rh 3.92 2.25 1.27", "Rh 3.14 4.87 1.30", "Rh 2.42 7.48 1.34", "Rh 1.56 9.87 1.94", "Rh 0.79 12.53 2.26", "Rh 1.58 1.52 2.32", "Rh 0.80 4.10 2.36", "Rh 0.07 6.68 2.43", "Rh -0.81 9.07 3.03", "Rh 3.07 11.71 3.34", "Rh 3.88 0.72 3.46", "Rh 3.13 3.32 3.55", "Rh 2.38 5.88 3.66", "Rh 1.53 8.33 4.07", "Rh 0.76 10.88 4.35", "Rh 0.00 13.53 4.53", "Rh 0.80 2.53 4.65", "Rh 0.04 5.10 4.78", "Rh -0.79 7.57 5.14", "Rh 3.08 10.09 5.43", "Rh 2.32 12.71 5.61", "Rh 3.12 1.73 5.75", "Rh 2.37 4.32 5.91", "Rh 1.55 6.81 6.21", "Rh 0.74 9.30 6.52", "Rh -0.01 11.89 6.67", "Rh 0.79 0.90 6.81", "Rh 0.03 3.52 6.99", "Rh 3.89 6.04 7.29", "Rh 3.06 8.51 7.64", "Rh 2.30 11.08 7.77", "Rh 3.10 0.09 7.89", "Rh 2.34 2.74 8.07", "Rh 1.57 5.29 8.36", "Rh 0.73 7.73 8.77", "Rh -0.02 10.29 8.88", "Rh -0.78 12.90 8.96", "Rh 0.03 1.91 9.08", "Rh 3.91 4.54 9.39", "Rh 3.03 6.93 9.99", "Rh 2.30 9.51 10.06", "Rh 1.53 12.10 10.11", "Rh 2.31 1.08 10.16", "Rh 1.55 3.75 10.48", "Rh 0.68 6.14 11.08", "Rh -0.04 8.75 11.12", "Rh -0.81 11.36 11.15", "Rh 4.62 0.33 11.18", "Rh 3.83 2.90 11.26", "Rh 0.75 13.20 12.42", "Rh 1.51 10.60 12.42", "Rh 2.29 7.97 12.42", "Rh 2.96 5.29 12.42", "Rh 1.52 2.10 12.42", "Rh 3.83 2.90 13.59", "Rh 4.62 0.33 13.67", "Rh -0.81 11.36 13.69", "Rh -0.04 8.75 13.73", "Rh 0.68 6.14 13.76", "Rh 1.55 3.75 14.37", "Rh 2.31 1.08 14.68", "Rh 1.53 12.10 14.74", "Rh 2.30 9.51 14.79", "Rh 3.03 6.93 14.86", "Rh 3.91 4.54 15.45", "Rh 0.03 1.91 15.77", "Rh -0.78 12.90 15.88", "Rh -0.02 10.29 15.97", "Rh 0.73 7.73 16.08", "Rh 1.57 5.29 16.49", "Rh 2.34 2.74 16.78", "Rh 3.10 0.09 16.96", "Rh 2.30 11.08 17.07", "Rh 3.06 8.51 17.21", "Rh 3.89 6.04 17.56", "Rh 0.03 3.52 17.86", "Rh 0.79 0.90 18.04", "Rh -0.01 11.89 18.18", "Rh 0.74 9.30 18.33", "Rh 1.55 6.81 18.64", "Rh 2.37 4.32 18.94", "Rh 3.12 1.73 19.09", "Rh 2.32 12.71 19.23", "Rh 3.08 10.09 19.41", "Rh -0.79 7.57 19.71", "Rh 0.04 5.10 20.07", "Rh 0.80 2.53 20.20", "Rh 0.00 13.53 20.31", "Rh 0.76 10.88 20.49", "Rh 1.53 8.33 20.78", "Rh 2.38 5.88 21.19", "Rh 3.13 3.32 21.30", "Rh 3.88 0.72 21.39", "Rh 3.07 11.71 21.51", "Rh -0.81 9.07 21.82", "Rh 0.07 6.68 22.41", "Rh 0.80 4.10 22.48", "Rh 1.58 1.52 22.53", "Rh 0.79 12.53 22.59", "Rh 1.56 9.87 22.90", "Rh 2.42 7.48 23.51", "Rh 3.14 4.87 23.55", "Rh 3.92 2.25 23.58", "Rh -1.51 13.28 23.60", "Rh -0.73 10.72 23.68"]}, "notes_on_the_results": {"doubts": ["Few or none of the search's random starts led straight to this form, so a lower one may well exist.", "The grains are distorted even in their middles (an atom's neighbours lie up to 0.14 Å from their places), so the two boundaries interact. ", "Its other forms may differ from it only in their grains' thickness.", "In r²SCAN the cleaved cell is spin-polarised."]}, "run_times": ["search for the boundary's low forms, on the learned potential NEP89 (in LAMMPS) and the learned potential PET-MAD, 4 runs: 1,244 to 1,699 s each on 16 vCPUs (AMD EPYC, Intel Xeon).", "r²SCAN relaxation of the bulk, in our DFT code (1 atoms): 15 s on 16 vCPUs (AMD EPYC).", "r²SCAN relaxation of one form of the boundary, with single points of it and of the perfect crystal, in our DFT code, 3 runs (110 to 116 atoms): 536 to 678 s each on 16 vCPUs (AMD EPYC).", "r²SCAN relaxation of one form of the boundary, with single points of it and of the perfect crystal, in our DFT code (226 atoms): 1,159 s on 32 vCPUs (AMD EPYC).", "r²SCAN single points of the bicrystal and the perfect crystal, in our DFT code, 3 runs (110 to 116 atoms): 757 to 1,575 s each on 32 vCPUs (AMD EPYC).", "search for the weakest cut, on the learned potential PET-MAD (112 atoms): 138 s on 16 vCPUs (AMD EPYC).", "r²SCAN relaxation and single point of the cleaved cell, in our DFT code, 2 runs (112 atoms): 3,864 to 6,453 s each on 32 vCPUs (AMD EPYC).", "PBEsol relaxation of the bulk, in our DFT code (1 atoms): 12 s on 16 vCPUs (AMD EPYC).", "PBEsol single points of the bicrystal and the perfect crystal, in our DFT code (112 atoms): 694 s on 16 vCPUs (AMD EPYC).", "PBEsol single point of the cleaved cell, in our DFT code (112 atoms): 573 s on 32 vCPUs (AMD EPYC).", "RPBE relaxation of the bulk, in our DFT code (1 atoms): 13 s on 16 vCPUs (AMD EPYC).", "RPBE single points of the bicrystal and the perfect crystal, in our DFT code (112 atoms): 833 s on 16 vCPUs (AMD EPYC).", "RPBE single point of the cleaved cell, in our DFT code (112 atoms): 413 s on 32 vCPUs (AMD EPYC)."]}